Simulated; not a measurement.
{"subject": "Diffusion of one Ta adatom on V(110)", "series": ["Adatoms on V(110), in which the adatom changes", "Ta adatoms on metals' bcc (110) faces, in which the substrate's metal changes"], "substrate": "The cell has V₆₄ and one adatom, in 10.25 × 10.25 Å at 109°, and is 21.7 Å high. It was cut from the bcc crystal (a = 2.959 Å in PBEsol), with close-packed rows along x, and its lowest 32 atoms are held. The clean slab was relaxed in each semilocal method, also from one random shake, which found nothing lower by over 0.02 eV. No other reconstruction was tried, whatever the real face does.", "method": {"PBEsol": "Plane-wave PAW in the DFT code, with a cutoff of 420 eV (the middle of a smooth one), 3 × 3 k-points centred on Γ, Gaussian smearing of 0.15 eV extrapolated to zero, and a dipole correction. Sites and saddles were run without spin, unless a test of each found a lower magnetic state. Each site and saddle is converged to 0.03 eV/Å on DFT's own forces, and each saddle's DFT curvature along its path is negative or nearly zero, unless a doubt says otherwise. Forces had an SCF tolerance of 1e-6 eV an atom, which is looser than the default. Each energy had the default, and the program's search for lower electronic states. In a magnetic slab that search keeps the order of the slab's moments.", "r²SCAN+rVV10": "Converged in the same way at its own lattice constant (+0.6%), with a cutoff of 450 eV. Its points began at PBEsol's, and it had no search of its own for other sites or paths.", "RPBE": "Converged in the same way at its own lattice constant (+2.1%), with a cutoff of 420 eV. Its points began at PBEsol's, and it had no search of its own for other sites or paths.", "search": "The learned potential PET-OMat-S v1.0.0 and then PET-OMAD-S v1.0.0, corrected to this case's 12 PBEsol points, proposed the structures. From 6 unlike places it found 1 site and traced 2 paths between sites, and 1 exchange with one surface atom, of which DFT followed the lowest if it came within about 0.6 eV of the hops. Every energy here is DFT's, but which sites a saddle joins, and the stability of each point in other directions, rest on that corrected potential. An exchange that DFT didn't follow can still end far below the adatom's lowest site.", "left_out": "The energies have no zero-point or thermal part, and no spin–orbit coupling. The cell is neutral, and the surface has no defects but those named."}, "known_errors": ["Against 87 measured barriers on flat faces, mostly of metals, r²SCAN+rVV10's median error is 26% (0.08 eV), more often too high than too low, which misses our mark of 20%. Between cases that share an adatom or a substrate and differ by over 0.1 eV, it has the right order in 169 of 186 pairs, with a mean error of 47% of the mean difference. The measurements have errors too, and those of different laboratories sometimes differ severalfold. On the 67 that all three have, the median errors are 25% in r²SCAN+rVV10, 26% in PBEsol and 19% in RPBE.", "Against 26 measured adsorption energies of metal atoms, nearly all on metals, r²SCAN+rVV10's median error is 26% (0.53 eV; always guessing the measured median gives 15%), and it binds too strongly in 21. That misses our mark of 10%.", "A harder search from other starts, begun on another potential, was made for 24 random cases of this sort. It changed none of 31 barriers by over 0.03 eV, and 2 more had a value in only one of the searches. Rearranged structures are only met by chance, and it met one over 0.1 eV below the usual search's lowest in 1 of those cases. In one its lowest site was 1.6 eV (20%) higher.", "In 15 random cases on flat metals, two more layers with a finer k-mesh and more vacuum changed barriers by a mean of 0.01 eV (2% of their mean size) and at most 0.03 eV, and adsorption energies by a mean of 0.04 eV (1% or less of their mean size) and at most 0.14 eV. In 1 case the larger cell gave no barrier. In one more the two cells' lowest sites were unlike structures, 2.8 eV apart.", "In 11 random cases on flat metals, a wider cell changed barriers by a mean of 0.01 eV (3% of their mean size) and at most 0.07 eV, and adsorption energies by a mean of 0.04 eV (1% of their mean size) and at most 0.11 eV. In one more the two cells' lowest sites were unlike structures, 1.1 eV apart."], "meanings": "An adsorption energy is from the clean slab and the free atom, and is negative where the atom binds. A barrier for hopping is the highest saddle on the lowest route that was found from the adatom's lowest site to a copy of it, less that site's energy. A structure counts as rearranged, and not as a site, if an atom of the slab has left its place, or if the adatom lies over 2 Å below where it would touch the slab from above (by covalent radii).", "doubts": ["Some of these results are doubtful; see the notes after them."], "energies_eV": {"barrier for hopping, in the easiest direction": {"PBEsol": 0.201, "r²SCAN+rVV10": 0.223, "RPBE": 0.214}, "adsorption energy": {"PBEsol": -7.342, "r²SCAN+rVV10": -6.476, "RPBE": -6.053}}, "agreement_between_methods": ["The barrier for hopping spans 0.022 eV among these 3 methods, or 10% of their mean size.", "The adsorption energy spans 1.289 eV among these 3 methods, or 19% of their mean size.", "They agree on the sign of each energy that more than one of them gives."], "rates_per_second": {"about": "At 25, 100, 250 and 400 °C, for crossing one copy of that saddle from the site that its barrier counts from, by transition-state theory with no tunnelling or recrossing. Every method takes PBEsol's prefactors, which treat the adatom alone, on a held slab, as a quantum harmonic oscillator. The prefactors haven't been checked against measurements, and an error of 0.1 eV in a barrier changes a rate 49-fold at 25 °C and 5.6-fold at 400 °C.", "hopping, in the easiest direction": {"prefactor": "1.2e12, 1.2e12, 1.2e12, 1.2e12 (from vibrations of 1.5, 1.6 and 4.5 THz at the site, and 2.0 and 4.6 THz across the saddle)", "PBEsol": "4.8e8, 2.3e9, 1.4e10, 3.7e10", "r²SCAN+rVV10": "2.0e8, 1.2e9, 8.5e9, 2.6e10", "RPBE": "2.9e8, 1.5e9, 1.0e10, 3.0e10", "fastest_over_slowest": "2.4, 2, 1.6, 1.5"}}, "routes_in_PBEsol": {"barrier for hopping, in the easiest direction": "Routes of this height span the whole plane. On the corrected potential one of them has 1 move, of 2.6 Å, and advances by (0.8, -2.4) Å."}, "sites_and_saddles_in_PBEsol": {"lowest site": {"place": "a long bridge (the lattice's own site)", "nearest_neighbours_A": "1 V at 2.36, 1 V at 2.37, 2 V at 2.71", "height_over_the_clean_slab's_outermost_atom_A": 1.7, "most_displaced_atom_of_the_slab": "V, by 0.12 Å", "adatom's_Bader_charge_e": -0.22, "adatom's_Hirshfeld_moment_muB": 0.0, "change_in_the_work_function_eV": -0.47, "atoms_around_the_adatom_A": "Ta 0.00 0.00 0.00; V 0.88 1.24 -1.80; V -0.90 -1.27 -1.79; V -1.76 1.22 -1.65; V 1.74 -1.26 -1.65; V -0.01 -0.02 -3.76; V 3.44 1.14 -1.64; V -0.07 3.62 -1.64; V 0.04 -3.65 -1.64; V -3.45 -1.17 -1.64"}, "saddle of the hop": {"energy_over_the_lowest_site_eV": 0.201, "place": "a short bridge", "nearest_neighbours_A": "2 V at 2.33", "height_over_the_clean_slab's_outermost_atom_A": 1.76, "most_displaced_atom_of_the_slab": "V, by 0.18 Å", "adatom's_Bader_charge_e": -0.17, "adatom's_Hirshfeld_moment_muB": 0.0, "change_in_the_work_function_eV": -0.5, "adatom's_rough_share_of_the_motion_along_the_path": 0.84, "atoms_around_the_adatom_A": "Ta 0.00 0.00 0.00; V 1.41 0.01 -1.86; V -1.42 0.00 -1.85; V -0.36 -2.31 -1.68; V 0.35 2.31 -1.68; V 2.16 -2.42 -1.71; V -2.17 2.43 -1.71; V 0.42 -1.24 -3.77; V -0.43 1.24 -3.77; V 2.89 2.44 -1.69; V -2.90 -2.43 -1.69"}}, "clean_surface": {"work_function_eV": {"PBEsol": 4.88, "r²SCAN+rVV10": 4.93, "RPBE": 4.61}, "top_layer's_d_band_centre_from_the_Fermi_level_eV": {"PBEsol": {"V": 0.76}}, "largest_Hirshfeld_moment_of_an_atom_muB": {"PBEsol": 0.0, "r²SCAN+rVV10": 1.69, "RPBE": 0.61}}, "free_atom": {"moment_muB": {"PBEsol": 3.0, "r²SCAN+rVV10": 3.0, "RPBE": 3.0}}, "notes_on_the_results": {"doubts": ["For the lowest site, the program warned in RPBE that it couldn't confirm the electronic state as the lowest.", "The clean slab is magnetic in r²SCAN+rVV10 (up to 1.69 μB on an atom) and RPBE (up to 0.61 μB on an atom), but not in PBEsol. That magnetism may be an error of the functional, which its values then carry."]}, "run_times": ["r²SCAN+rVV10 relaxation of a bulk metal in the DFT code (1 atoms): 10 s on 8 vCPUs (AMD EPYC).", "r²SCAN+rVV10 relaxation of a clean slab (64 atoms): 3,314 s on 16 vCPUs (AMD EPYC).", "PBEsol relaxation of a bulk metal in the DFT code (1 atoms): 11 s on 8 vCPUs (AMD EPYC).", "PBEsol relaxation of a clean slab, 2 runs (64 atoms): 143 to 254 s each on 16 vCPUs (AMD EPYC).", "search for sites and paths on the learned potential PET-OMat-S v1.0.0 (65 atoms): 85 s on 8 vCPUs (Intel Xeon).", "PBEsol single points that steer the search in the DFT code, 4 runs (65 atoms): 8 to 23 s each on one H100.", "search for sites and paths on the learned potential PET-OMAD-S v1.0.0, corrected to the DFT points so far, 3 runs (65 atoms): 88 to 240 s each on 8 vCPUs (Intel Xeon).", "PBEsol points that settle a minimum, and its search for lower states, in the DFT code (65 atoms): 34 s on one H100.", "PBEsol points that settle a saddle, and its search for lower states, in the DFT code (65 atoms): 49 s on one H100.", "PBEsol single point of a clean slab, with the search for lower states, in the DFT code (64 atoms): 211 s on 16 vCPUs (AMD EPYC).", "PBEsol states of a free atom in the DFT code (1 atoms): 16 s on 8 vCPUs (AMD EPYC).", "PBEsol single points for the adatom's vibrations in the DFT code, 2 runs (65 atoms): 17 to 18 s each on one H100.", "r²SCAN+rVV10 single point of a clean slab, with the search for lower states, in the DFT code (64 atoms): 367 s on 16 vCPUs (AMD EPYC).", "r²SCAN+rVV10 states of a free atom in the DFT code (1 atoms): 49 s on 8 vCPUs (AMD EPYC).", "r²SCAN+rVV10 points that settle a minimum, and its search for lower states, in the DFT code (65 atoms): 61 s on one H100.", "r²SCAN+rVV10 points that settle a saddle, and its search for lower states, in the DFT code (65 atoms): 86 s on one H100.", "RPBE relaxation of a bulk metal in the DFT code (1 atoms): 10 s on 8 vCPUs (AMD EPYC).", "RPBE relaxation of a clean slab, 2 runs (64 atoms): 353 to 383 s each on 16 vCPUs (AMD EPYC).", "RPBE single point of a clean slab, with the search for lower states, in the DFT code (64 atoms): 347 s on 16 vCPUs (AMD EPYC).", "RPBE states of a free atom in the DFT code (1 atoms): 17 s on 8 vCPUs (AMD EPYC).", "RPBE points that settle a minimum, and its search for lower states, in the DFT code (65 atoms): 70 s on one H100.", "RPBE points that settle a saddle, and its search for lower states, in the DFT code (65 atoms): 60 s on one H100."]}